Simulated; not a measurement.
{"formula": "In2Se3", "space_group": "Imm2", "property": "dielectric response", "method": {"name": "r²SCAN perturbation theory for the field, and r²SCAN+rVV10 finite displacements for the vibrations, at 0 K", "program": "dft", "known_error": "In our tests against measurements, in r²SCAN, electronic permittivities of main-group and closed-shell compounds were typically 4% too high (65 crystals), and static ones under 20 were 4% off (85, mostly measured at room temperature)."}, "notes": ["In our tests on crystals that have gaps under 1.5 eV and no Pb or Bi, the electronic permittivity was up to 40% off.", "The indices and the reflectance, at normal incidence, hold well below the gap and above the vibrations, and the polarisability is by Clausius and Mossotti's relation. A single permittivity is a mean over directions, and the single index and the reflectance follow from the mean electronic permittivity. The principal indices are listed lowest first, and the birefringence is their spread.", "Tensors have x along a and y in the plane of a and b, and a Born tensor is that of the atom at its site's listed position, with a row for each direction of the field. An element's sites are numbered in the structure's order.", "The listed frequencies are harmonic, at Γ and transverse, with each degenerate set given once. Stability away from Γ wasn't calculated.", "The static permittivity is for a cell that keeps its shape, so it leaves out any part from a piezoelectric strain."], "caution": "Some of these results are doubtful; see the notes after them.", "structure": {"cell": {"a": 4.084, "b": 12.31, "c": 5.777}, "sites": [["In", "4d", 0, 0.1584, 0], ["Se", "2a", 0, 0, 0.2767], ["Se", "4d", 0, 0.3473, 0.2102]], "relaxed_in": "r²SCAN+rVV10", "starting_structure": "a guess, made by putting other elements into another crystal's structure, and relaxing or resizing it with learned potentials"}, "values": {"static_permittivity": 12.0, "electronic_permittivity": 7.04, "ionic_permittivity": 4.93, "refractive_index": 2.65, "principal_refractive_indices": [2.634, 2.657, 2.668], "birefringence": 0.033, "reflectance_below_the_gap": 0.205, "electronic_polarisability_Å3_per_formula_unit": 23.2, "static_permittivity_tensor": [[16.8, 0, 0], [0, 9.59, 0], [0, 0, 9.52]], "electronic_permittivity_tensor": [[7.12, 0, 0], [0, 7.06, 0], [0, 0, 6.94]], "born_charges_e": [{"site": "In", "mean": 2.83, "tensor": [[2.95, 0, 0], [0, 2.9, -0.7], [0, 0.69, 2.63]]}, {"site": "Se1", "mean": -1.66, "tensor": [[-0.84, 0, 0], [0, -2.57, 0], [0, 0, -1.56]]}, {"site": "Se2", "mean": -2.0, "tensor": [[-2.53, 0, 0], [0, -1.61, -0.81], [0, -0.74, -1.85]]}], "infrared_active_frequencies_cm-1": [32, 82, 92, 136, 173, 183, 191, 201, 233, 234], "permittivity_that_each_adds": [2.08, 0.02, 0.19, 0.01, 1.15, 0.01, 0.46, 0.61, 0.35, 0.06], "other_optical_frequencies_cm-1": [57, 180], "highest_polar_longitudinal_frequency_cm-1": 255}, "measured": ["Measured on In2Se3 (phase not stated): electronic permittivity 9.53.", "Measured on In2Se3 (3-layer polytype, R3m): highest zone-centre phonon 250 cm⁻¹ (295 K, micro-Raman).", "Measured on In2Se3 (phase not stated): static permittivity 16.68."], "ground_state": {"method": "r²SCAN+rVV10", "program": "dft", "energy_above_hull_meV_per_atom": 14, "magnetic_order": "none"}, "notes_on_the_results": {"notes": ["The least direct gap is only 0.70 eV in r²SCAN+rVV10, whose gaps are usually too narrow, so the electronic permittivity and the figures that grow with it may be too large. In our tests r²SCAN's ε∞ was 7% above measurement in GaAs, but 29% in Cu₂O, whose band edge has d states.", "Of the 4.93 that the ions add to the mean permittivity, 2.08 comes from the vibration at 32 cm⁻¹ (kinetic energy 87% Se and 13% In), 1.15 from that at 173 cm⁻¹ (62% Se and 38% In) and 0.61 from that at 201 cm⁻¹ (65% Se and 35% In). The polar vibrations' mean frequency, weighted by what each adds and taken over inverse squares, is 48 cm⁻¹.", "The lowest optical vibration's kinetic energy is 87% Se and 13% In, and the highest one's 54% Se and 46% In.", "The remaining notes are on the crystal's structure and ground state.", "The crystal lies 14 meV per atom above another structure of this formula, one built by analogy with a form of In₂S₃, in space group I4_1/amd.", "Another structure of this formula, a measured one (COD 2106380) in space group P6_1, lies 10 meV per atom below the crystal.", "At its size, the gap in r²SCAN+rVV10 is typically 20 to 40% too narrow, by our tests, and can be under half the real one."]}, "run_times": {"this_property": ["r²SCAN+rVV10 finite-difference Γ-point phonons with their ground state (5 atoms, 243 k-points): 37 s on 16 vCPUs (AMD EPYC).", "r²SCAN DFPT permittivity and Born charges with their ground state (5 atoms, 243 k-points, further k-points of its own for the field's response): 41 s on 16 vCPUs (AMD EPYC).", "Together these used 21 vCPU-minutes."]}}